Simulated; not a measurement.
{"formula": "V2O3(OH)2", "space_group": "C2/m", "property": "electric field gradients and quadrupole couplings", "method": {"name": "r²SCAN+U+rVV10 (U = 1 eV on V)", "program": "dft", "known_error": "In our tests on 74 crystals, none a known magnet or with a U, 83 quadrupole couplings lay typically 10% from the measured ones, but small ones can be far off, and in four salts with nearly degenerate d orbitals Fe's Mössbauer splittings were mostly 1.6 to 3 times too large."}, "notes": ["The gradients are for atoms at rest. Vzz is the tensor's principal value of largest size. A coupling is the size of eQVzz/h, for the isotope's tabulated quadrupole moment Q (Stone, IAEA, INDC(NDS)-0833, 2021). A site's number counts its element's sites in the structure's order.", "The gradients are those of the magnetic state, whose order, uneven filling of the orbitals or slight distortion can give a site a gradient or an asymmetry that the structure's symmetry forbids. Where it makes a site's atoms differ, the largest is given. An NQR line leaves out the hyperfine field of that order, which would split it.", "Our tests had no ²H. Where water or a CH₃, NH₃ or NH₄ group turns, a measured coupling is an average, and can be far smaller.", "The remaining notes are on the crystal's structure and ground state.", "r²SCAN+U+rVV10 can choose the wrong magnetic order, or give one to a crystal that really has none.", "A U can give moments to a compound with one d electron that really has none, as it does the metal SrVO₃, and VO₂, whose ions really pair."], "caution": "The crystal's structure or ground state is in some doubt; see the notes after the results.", "structure": {"cell": {"a": 11.591, "b": 2.995, "c": 4.919, "beta": 92.39}, "sites": [["V", "4i", 0.1441, 0, 0.8905], ["O", "2a", 0, 0, 0], ["O", "4i", 0.3116, 0, 0.8629], ["O", "4i", 0.3698, 0, 0.3604], ["H", "4i", 0.3558, 0, 0.5601]], "relaxed_in": "r²SCAN+U+rVV10 (U = 1 eV on V)", "starting_structure": "a calculated one from the Materials Project"}, "values": {"sites": {"V": {"Vzz_1e21_V_per_m2": 4.75, "asymmetry": 0.37, "Vzz_axis": "along a (towards a neighbouring O)", "isotope": "51V", "quadrupole_coupling_size_MHz": 5.98, "highest_NQR_line_MHz": 1.26}, "O1": {"Vzz_1e21_V_per_m2": 1.95, "asymmetry": 0.26, "isotope": "17O", "quadrupole_coupling_size_MHz": 1.21, "highest_NQR_line_MHz": 0.357}, "O2": {"Vzz_1e21_V_per_m2": -0.62, "asymmetry": 0.74, "isotope": "17O", "quadrupole_coupling_size_MHz": 0.385, "highest_NQR_line_MHz": 0.106}, "O3": {"Vzz_1e21_V_per_m2": 7.85, "asymmetry": 0.62, "isotope": "17O", "quadrupole_coupling_size_MHz": 4.86, "highest_NQR_line_MHz": 1.37}, "H": {"Vzz_1e21_V_per_m2": 2.74, "asymmetry": 0.07, "isotope": "2H", "quadrupole_coupling_size_MHz": 0.189, "highest_NQR_line_MHz": 0.145}}}, "ground_state": {"method": "r²SCAN+U+rVV10", "program": "dft", "energy_above_hull_meV_per_atom": 43, "magnetic_order": "ferromagnetic", "kind_of_order_is_decided_in_this_method": false}, "notes_on_the_results": {"notes": ["By Löwdin's projections, V's d orbitals hold 3.13 electrons, and dxy + dx²−y² − (dxz + dyz)/2 − dz² is +0.51, with z along the axis of Vzz. These counts move charge from anions to cations, so they compare only between sites with like neighbours, and to about 0.03 electron. A positive imbalance makes Vzz more positive, but uneven p orbitals, which aren't counted, often outweigh it.", "The remaining notes are on the crystal's structure and ground state.", "The magnetic order is undecided, since the lowest states are too close to rank with confidence.", "The gap depends on the order: in r²SCAN+U+rVV10 and on the same k-points, another state, with opposed spins and no net moment, has a gap that is 0.11 eV wider.", "The electrons with a U may settle in several states, and this is the lowest that a search found in this cell."]}, "run_times": {"this_property": ["r²SCAN+U+rVV10 single point with electric field gradients (9 atoms, 640 k-points, spin-polarised): 18 s on 16 vCPUs (AMD EPYC).", "r²SCAN+U+rVV10 single point (9 atoms, 640 k-points, spin-polarised): 22 s on 16 vCPUs (AMD EPYC).", "Together these used 11 vCPU-minutes."]}}